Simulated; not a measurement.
{"formula": "Li2AgUBr8", "space_group": "P-1", "property": "relaxed structure and formation energy", "method": {"name": "r²SCAN+U (U = 1 eV on uranium)", "program": "dft", "known_error": "On oxides and halides of Ce and uranium in our tests, it missed measured formation enthalpies by 0.04 eV per atom on average."}, "notes": ["DFT took every step of the relaxation. No distortion of lower symmetry was looked for, except any that an order of spins or orbitals brings, so the crystal may be unstable against one.", "The values with spin–orbit coupling rest on a further run, with no atom moved and the spins started along c. All the others leave it out.", "The hull is built from a list of measured and predicted phases of these elements, in the same method. Most of those were relaxed by a learned potential and then loosely by DFT, which in a few left the potential's cell as it was.", "The energies of the metals with a U, and of O₂, F₂ and Cl₂, each have a shift that is fitted to measured formation enthalpies.", "A label such as Br1 counts that element's sites, in the structure's order.", "Our list of phases has no other structure of this formula, so none was compared.", "The moments on uranium are the spins alone, without the orbital moment, which opposes the spin and is usually as large or larger. The real moments on uranium, and their order, may be quite different, or they may vanish.", "Uranium has no stable isotope, so this crystal is radioactive.", "Its gap is called direct or indirect in the zone of the magnetic cell, which is twice as large as the crystal's primitive cell and folds its bands.", "The formation energy isn't corrected for spin–orbit coupling.", "In our tests on UO₂, CeO₂ and CeF₃, the gap in r²SCAN+U was about 1 to 3 eV too narrow (against the measured gaps in Chen and Kaltsoyannis, J. Phys. Chem. C 126, 11426, 2022; Lukens et al., Chemical Science, 2023; and Itoh et al., Journal of Luminescence, 2009).", "r²SCAN+U can choose the wrong magnetic order, or give one to a crystal that really has none."], "caution": "Some of these results are doubtful; see the notes after them.", "structure": {"cell": {"a": 6.758, "b": 7.127, "c": 9.365, "alpha": 64.04, "beta": 78.94, "gamma": 71.47}, "sites": [["Li", "2i", 0.437, 0.5265, 0.8345], ["Ag", "1a", 0, 0, 0], ["U", "1g", 0, 0.5, 0.5], ["Br", "2i", 0.0914, 0.8799, 0.342], ["Br", "2i", 0.089, 0.4766, 0.7823], ["Br", "2i", 0.3816, 0.805, 0.9442], ["Br", "2i", 0.4015, 0.2947, 0.4526]], "relaxed_in": "r²SCAN+U (U = 1 eV on uranium)", "before_relaxation": {"source": "a calculated one from the Alexandria database", "space_group": "P-1", "cell": {"a": 6.893, "b": 7.442, "c": 9.533, "alpha": 67.41, "beta": 80.24, "gamma": 68.94}, "sites": [["Li", "2i", 0.4455, 0.5319, 0.8272], ["Ag", "1a", 0, 0, 0], ["U", "1g", 0, 0.5, 0.5], ["Br", "2i", 0.0693, 0.8583, 0.3546], ["Br", "2i", 0.106, 0.4834, 0.7699], ["Br", "2i", 0.3763, 0.7894, 0.959], ["Br", "2i", 0.4016, 0.2979, 0.4417]]}}, "values": {"formation_energy_eV_per_atom": -1.319, "energy_above_hull_meV_per_atom": 42, "band_gap_eV": 0.81, "gap_is_direct": false, "least_direct_gap_eV": 0.85, "density_g_per_cm3": 4.32, "volume_Å3_per_atom": 31.98, "magnetic_order": "antiferromagnetic", "kind_of_order_is_decided_in_this_method": false, "net_moment_μB_per_formula_unit": 0.0, "band_gap_with_spin_orbit_eV": 0.8, "dimensions_of_bonding": 3, "is_polar": false, "nearest_neighbours_Å": {"Li–Br": 2.5, "Ag–Br": 2.59, "U–Br": 2.67}, "neighbours": {"Li": "4 Br at 2.50 to 2.65 Å [LiBr₄ tetrahedron, angles 100 to 126°]", "Ag": "6 Br (2 at 2.59, 2 at 3.07 and 2 at 3.29 Å, the nearest two 180° apart) [AgBr₆ octahedron, uneven bonds, angles 73 to 107°]", "U": "6 Br (2 at 2.67, 2 at 2.70 and 2 at 2.75 Å) [UBr₆ octahedron]", "Br1": "1 U at 2.67 Å and 1 Ag at 3.07 Å", "Br2": "1 Li at 2.65 Å, 1 U at 2.75 Å and 1 Ag at 3.29 Å", "Br3": "2 Li at 2.50 and 2.51 Å and 1 Ag at 2.59 Å", "Br4": "1 Li at 2.61 Å and 1 U at 2.70 Å"}, "shortest_distances_of_other_pairs_Å": {"Li–Li": 3.2}, "lowest_mixture_of_other_formulas": [{"formula": "LiUBr6", "space_group": "C2/c", "share_of_atoms": 0.667, "formation_energy_eV_per_atom": -1.492, "structure_is_by_analogy": true}, {"formula": "AgBr", "space_group": "Fm-3m", "share_of_atoms": 0.167, "formation_energy_eV_per_atom": -0.456, "structure_is_from": "the Materials Project"}, {"formula": "LiBr", "space_group": "P6_3mc", "share_of_atoms": 0.167, "formation_energy_eV_per_atom": -1.743, "structure_is_from": "the Materials Project"}], "energy_above_that_mixture_meV_per_atom": 42, "lower_form_from_a_second_start": {"space_group": "P2/m", "cell": {"a": 6.857, "b": 8.086, "c": 6.895, "beta": 104.02}, "sites": [["Li", "2i", 0, 0.2091, 0], ["Ag", "1c", 0, 0, 0.5], ["U", "1e", 0.5, 0.5, 0], ["Br", "2m", 0.2085, 0, 0.2438], ["Br", "2n", 0.2314, 0.5, 0.2303], ["Br", "4o", 0.2798, 0.2636, 0.7684]]}}, "notes_on_the_results": {"notes": ["The lowest orders that were compared lie within 1 meV per magnetic atom of each other, so in this method the crystal would order only below about 10 K, if at all, unless other pairs of spins couple more strongly.", "Through its 4 Br, Li shares an edge with 1 Li, and corners with 3 Ag and 2 U. Through its 6 Br, Ag shares edges with 2 U, and corners with 6 Li. Through its 6 Br, U shares edges with 2 Ag, and corners with 4 Li.", "Started from a learned potential's guess instead, DFT relaxes the crystal into another form, with space group P2/m and 30.91 Å³ per atom, which is 13 meV per atom lower, and which the energy above the hull doesn't count. That form is antiferromagnetic, with moments of up to 1.35 μB within atomic spheres.", "Neighbours in that form: Li has 6 Br (2 at 2.56, 2 at 2.81 and 2 at 3.06 Å) [LiBr₆ octahedron, uneven bonds, angles 79 to 97°]. Ag has 6 Br (2 at 2.53 and 4 at 3.15 Å, the nearest two 180° apart) [AgBr₆ octahedron, uneven bonds, angles 85 to 95°]. U has 6 Br (4 at 2.70 and 2 at 2.71 Å) [UBr₆ octahedron]. Br1 has 1 Ag at 2.53 Å and 2 Li at 2.56 Å. Br2 has 1 U at 2.71 Å and 2 Li at 3.06 Å. Br3 has 1 U at 2.70 Å, 1 Li at 2.81 Å and 1 Ag at 3.15 Å. The shortest Li–Li distance is 3.38 Å and Li–Ag 3.84 Å.", "The other values and the later notes are of the crystal, and not of that form.", "The formation energy is relative to bcc Li, fcc Ag, uranium's fitted energy and solid Br₂.", "The LiBr in the mixture lies 7 meV per atom below its usual form, which is in space group Fm-3m (COD 9008664).", "The magnetic order is undecided, since the lowest states are too close to rank with confidence.", "Occupations of the f shells' natural orbitals, out of 1 for each spin, with U = 1 eV on uranium: U, majority 1.00, 0.32, 0.28, 0.26, 0.09, 0.07 × 2 and minority 0.16, 0.15, 0.14, 0.08, 0.07, 0.06, 0.00. These 5f orbitals are found without spin–orbit coupling, which would mix them, so the real states are combinations of them.", "The electrons with a U may settle in several states, and this is the lowest that a search found in this cell."]}, "run_times": {"relaxation_and_ground_state": ["The learned potential PET-OMat, first guess at the structure, which DFT may not use (12 atoms): 11 s on 4 vCPUs (AMD EPYC).", "r²SCAN+U single point, 6 runs (12 atoms): from 36 s to 1.8 min (both of those: 24 k-points, spin-polarised) on 4 vCPUs (Intel Xeon), summing to 5.8 min.", "r²SCAN+U single point, 40 runs (spin-polarised): from 9 s (24 atoms, 12 k-points, light settings) to 1.8 min (24 atoms, 60 k-points) on 16 vCPUs, summing to 27 min.", "r²SCAN+U search for the lowest filling of the orbitals, 4 runs (spin-polarised, light settings): from 33 s (24 atoms, 4 k-points) to 2.5 min (12 atoms, 8 k-points) on 4 vCPUs (Intel Xeon), summing to 5.7 min.", "r²SCAN+U relaxation, 12 runs (spin-polarised): from 31 s (12 atoms, 36 k-points, 2 steps) to 8.1 min (24 atoms, 12 k-points, 18 steps) on 16 vCPUs, summing to 37 min.", "r²SCAN+U single point with band energies, 3 runs (24 atoms, spin-polarised): from 48 s (18 k-points, bands at 12 k-points) to 3.1 min (60 k-points, bands at 108 k-points) on 16 vCPUs (Intel Xeon), summing to 6.0 min.", "r²SCAN+U+SOC single point with band energies (24 atoms, 18 k-points, bands at 12 k-points): 10 min on 16 vCPUs (Intel Xeon).", "Together these used 22 vCPU-hours."]}}